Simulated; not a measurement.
{"formula": "La2NiAlO6", "space_group": "C2/m", "property": "band gap", "method": {"name": "HSE06, without phonons or spin–orbit coupling", "program": "dft", "known_error": "In our tests on 44 magnetic insulators of 3d metals, HSE06 missed the measured gap, mostly an edge of absorption, by 0.7 eV on average, and was usually too wide."}, "notes": ["The least direct gap is taken within one spin.", "HSE06's band edges were sought on its k-mesh, at points where the ground state's bands lie at or near their edges, and where its own levels pointed to a narrower gap. So a place that symmetry doesn't fix is usually taken from those bands, and is only rough.", "HSE06 can hold up moments and open a false gap in a compound that is really a metal, as many with one d electron or a mixed valence are.", "Coordinates of k are in the reciprocal axes of the conventional cell.", "The remaining notes are on the crystal's structure and ground state.", "r²SCAN+U can choose the wrong magnetic order, or give one to a crystal that really has none."], "values": {"band_gap_eV": 2.01, "gap_type": "indirect", "valence_top_at": "near k = (0, 0.12, 0.5)", "conduction_bottom_at": "near k = (0, 0.5, 0.5)", "least_direct_gap_eV": 2.24, "least_direct_gap_at": "near k = (1, 0.43, −0.41)", "sizes_of_the_largest_moments_within_atomic_spheres_μB": {"Ni": 0.91}}, "structure": {"cell": {"a": 9.422, "b": 5.333, "c": 5.379, "beta": 123.86}, "sites": [["La", "4i", 0.2518, 0, 0.7556], ["Ni", "2a", 0, 0, 0], ["Al", "2d", 0, 0.5, 0.5], ["O", "4i", 0.2647, 0, 0.3198], ["O", "8j", 0.0309, 0.2493, 0.7825]], "relaxed_in": "r²SCAN+U (U = 2.4 eV on Ni)", "starting_structure": "a calculated one from the Alexandria database"}, "ground_state": {"method": "r²SCAN+U", "program": "dft", "energy_above_hull_meV_per_atom": 41, "band_gap_eV": 0.59, "magnetic_order": "ferromagnetic"}, "notes_on_the_results": {"notes": ["Both edges belong to the majority spin.", "The remaining notes are on the crystal's structure and ground state.", "The crystal's relaxation began in space group P2_1/c with 20 atoms in the primitive cell, and ended within 0.03 Å of the higher symmetry of space group C2/m."]}, "run_times": {"this_property": ["HSE06 single point with band energies (10 atoms, 4×4×4 k-mesh, bands at 5 k-points, spin-polarised): 33 s on 16 vCPUs (AMD EPYC)."]}}